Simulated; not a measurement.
{"formula": "C11H14Cl3NO6", "space_group": "P2_1", "property": "effective masses", "method": {"name": "r²SCAN+rVV10 without spin–orbit coupling or phonons, as the bare bands' conductivity masses, averaged over each edge's carriers at 300 K", "program": "The DFT code and BoltzTraP2 26.3.1"}, "notes": ["A carrier's mass is the harmonic mean over directions.", "The distance to the next band is the least at one k-point, among the states within 0.1 eV of the edge.", "A density-of-states mass gives the effective density of states at 300 K, and can lie under the conductivity mass where a band isn't parabolic.", "Values are capped at 50 mₑ. A heavier mass is only rough, and the interpolation's noise can make it far too light.", "Coordinates of k are in the reciprocal axes of the conventional cell.", "The remaining notes are on the crystal's structure and ground state.", "In a crystal of molecules, the gap in r²SCAN+rVV10 was typically 35 to 45% narrower than by G₀W₀ in our tests."], "caution": "Some of these results are doubtful; see the notes after them.", "structure": {"cell": {"a": 8.864, "b": 5.994, "c": 13.52, "beta": 98.94}, "sites": [["C", "2a", 0.0398, 0, 0.2651], ["C", "2a", 0.1401, 0.0712, 0.1896], ["C", "2a", 0.2152, 0.0232, 0.962], ["C", "2a", 0.2508, 0.5575, 0.534], ["C", "2a", 0.2491, 0.3234, 0.1028], ["C", "2a", 0.2788, 0.0845, 0.069], ["C", "2a", 0.4064, 0.4162, 0.149], ["C", "2a", 0.4176, 0.0807, 0.7065], ["C", "2a", 0.4245, 0.4809, 0.2588], ["C", "2a", 0.4523, 0.0606, 0.0911], ["C", "2a", 0.4674, 0.3258, 0.5783], ["H", "2a", 0.091, 0.0402, 0.9496], ["H", "2a", 0.1623, 0.4389, 0.547], ["H", "2a", 0.2135, 0.7264, 0.5476], ["H", "2a", 0.193, 0.4332, 0.0442], ["H", "2a", 0.2447, 0.851, 0.9479], ["H", "2a", 0.2621, 0.132, 0.9097], ["H", "2a", 0.2722, 0.542, 0.4568], ["H", "2a", 0.3291, 0.9596, 0.7168], ["H", "2a", 0.3365, 0.6062, 0.2645], ["H", "2a", 0.4003, 0.2304, 0.75], ["H", "2a", 0.4366, 0.5556, 0.1041], ["H", "2a", 0.4176, 0.8429, 0.3789], ["H", "2a", 0.4709, 0.3202, 0.4981], ["H", "2a", 0.4903, 0.2155, 0.3406], ["O", "2a", 0.1434, 0.292, 0.1736], ["O", "2a", 0.388, 0.518, 0.6019], ["O", "2a", 0.396, 0.1288, 0.6019], ["O", "2a", 0.3956, 0.2972, 0.3178], ["O", "2a", 0.4731, 0.4034, 0.9292], ["O", "2a", 0.484, 0.739, 0.8607], ["N", "2a", 0.2112, 0.9396, 0.1392], ["Cl", "2a", 0.0426, 0.7077, 0.2806], ["Cl", "2a", 0.1027, 0.1306, 0.3819], ["Cl", "2a", 0.1512, 0.5854, 0.7821]], "relaxed_in": "r²SCAN+rVV10", "starting_structure": "a measured one from the Crystallography Open Database"}, "values": {"electron_mass_mₑ": 11, "electron_masses_by_direction_mₑ": {"along a": 3.9, "along b": "over 50", "normal to the ab plane": "over 50"}, "electron_density_of_states_mass_mₑ": 10, "effective_density_of_conduction_states_at_300_K_per_cm3": 8.1e+20, "conduction_bottom_at": "zone-boundary point k = (0.5, 0, 0)", "distance_to_the_next_conduction_band_eV": 0.0, "hole_mass_mₑ": "over 50", "hole_masses_by_direction_mₑ": {"along b": 35, "at 5° from c": 43, "at 5° from the normal to the bc plane": "over 50"}, "hole_density_of_states_mass_mₑ": 19, "effective_density_of_valence_states_at_300_K_per_cm3": 2.1e+21, "valence_top_at": "near k = (0.2, 0, −0.21)", "distance_to_the_next_valence_band_eV": 0.0}, "ground_state": {"method": "r²SCAN+rVV10", "program": "dft", "energy_above_hull_meV_per_atom": 318, "magnetic_order": "none"}, "notes_on_the_results": {"notes": ["Electrons, whose edge lies at the zone-boundary point k = (0.5, 0, 0): 3.92 mₑ along a, 55 along b and 330 normal to the ab plane, with a harmonic mean of 10.9. Their density-of-states mass, with all bands and valleys, is 10.2 mₑ. At the edge's own wavevector, the next band lies 0.06 eV higher. Among the states within 0.1 eV of the edge, that vertical distance falls to zero.", "The valence band comes within 0.02 eV of its top at the zone-boundary point k = (0.5, 0, 0) too.", "Holes, whose edge lies at a point near k = (0.2, 0, −0.21): 35.2 mₑ along b, 43.1 at 5° from c and 380 at 5° from the normal to the bc plane, with a harmonic mean of 55. Their band comes within 0.02 eV of that edge at the zone-boundary point k = (0.5, 0, 0), where the gap counts as direct. Their density-of-states mass, with all bands and valleys, is 19.1 mₑ. At the edge's own wavevector, the next band lies 0.03 eV lower. Among the states within 0.1 eV of the edge, that vertical distance falls to zero.", "HSE06 puts the valence top at zone-boundary point k = (0, 0, 0.5), so the holes' masses may differ from these."], "on_the_method": {"known_error": "We have no test on crystals of molecules or on bands as narrow as its electrons' and holes', whose masses depend strongly on the functional, and whose real carriers often hop as small polarons."}}, "run_times": {"this_property": ["r²SCAN+rVV10 single point with band energies, 5 runs (70 atoms, 18 k-points): from 19 s (bands at 1 k-point) to 5.6 min (bands at 320 k-points) on 16 vCPUs, summing to 9.1 min.", "BoltzTraP2, band interpolation and Boltzmann transport (70 atoms, 12 bands, 164 irreducible k-points): 3 s on 4 vCPUs (Intel Xeon).", "Together these used 2.4 vCPU-hours."]}}